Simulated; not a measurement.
{"formula": "Zr2Co2Zn", "space_group": "P4/mbm", "property": "plasma frequency and Fermi velocity", "method": {"name": "r²SCAN", "program": "The DFT code and BoltzTraP2 26.3.1", "known_error": "In our tests on 28 metals, its plasma frequencies missed the measured ones by 13% in the median and were mostly too high, most of all in the magnets Fe and FeSn, at 1.7 and 2.6 times the measured."}, "notes": ["BoltzTraP2 interpolated the bands from 792 irreducible k-points. The sums over the Fermi surface are at 300 K, without spin–orbit coupling. The plasma frequency is Drude's, unscreened. All electrons are taken to have one mean free path λ, which isn't calculated. Correlations that make electrons heavier are left out.", "These are the figures of the magnetic order that is given, and can change much with that order.", "The remaining notes are on the crystal's structure and ground state.", "r²SCAN puts the magnetic metals Cr, Fe and Co too low in energy beside many of their compounds, so one that has been made can seem unstable, most of all where that element is among its competing phases.", "r²SCAN can give a metal moments that are too large, or that the real one lacks, and can choose the wrong order."], "caution": "The crystal's structure or ground state is in some doubt; see the notes after the results.", "values": {"plasma_frequency_eV": 2.57, "rms_fermi_velocity_1e5_m_per_s": 2.68, "resistivity_times_mean_free_path_1e-16_ohm_m2": 21.3, "lowest_plasma_frequency_eV": 2.32, "highest_plasma_frequency_eV": 2.99, "resistivity_times_mean_free_path_along_best_axis_1e-16_ohm_m2": 16.6, "resistivity_times_mean_free_path_along_worst_axis_1e-16_ohm_m2": 24.8}, "structure": {"cell": {"a": 6.969, "c": 3.332}, "sites": [["Zr", "4g", 0.18, 0.68, 0], ["Co", "4h", 0.3813, 0.8813, 0.5], ["Zn", "2b", 0, 0, 0.5]], "relaxed_in": "r²SCAN", "starting_structure": "a calculated one from the Open Quantum Materials Database"}, "ground_state": {"method": "r²SCAN", "program": "dft", "energy_above_hull_meV_per_atom": 84, "magnetic_order": "antiferromagnetic"}, "notes_on_the_results": {"notes": ["The plasma frequency is 2.32 eV in the ab plane and 2.99 along c, with a root mean square of 2.57. On their own k-mesh, these sums have 0.57 states per eV and atom at the Fermi level.", "The resistivity times λ is 24.8 × 10⁻¹⁶ Ω m² in the ab plane and 16.6 along c, with a harmonic mean of 21.3.", "The remaining notes are on the crystal's structure and ground state.", "Another structure of this formula, one from OQMD in space group Immm, lies 44 meV per atom below the crystal.", "In its magnetic order, a distortion strains the crystal by up to 0.4%, which is averaged out in the structure that is given."]}, "run_times": {"this_property": ["r²SCAN single point with band energies, 9 runs (20 atoms, 288 k-points, spin-polarised): from 97 s (bands at 52 k-points) to 3.8 min (bands at 320 k-points) on 16 vCPUs, summing to 22 min.", "BoltzTraP2, band interpolation and Boltzmann transport, 4 runs (20 atoms, 28 bands): from 5 s (52 irreducible k-points) to 8 s (792 irreducible k-points) on 4 vCPUs, summing to 24 s.", "Together these used 6.0 vCPU-hours."]}}